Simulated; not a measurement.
{"formula": "Al5C3N", "space_group": "P6_3/mmc", "property": "pair of antisites", "of": {"defect": "C and N on each other's sites", "charge": 0}, "method": {"name": "r²SCAN supercell, relaxed in a fixed cell", "program": "dft", "known_error": "It wasn't checked against measurement; in seven tests a larger cell changed it by up to 0.34 eV, and may change it by more where the two atoms aren't neighbours or leave their sites."}, "notes": ["Two nearby atoms of unlike elements, from among C and N, were exchanged in a supercell of 126 atoms that repeats every 8.8 Å, and all atoms were relaxed in the fixed cell.", "Only the neutral defect was calculated, though in a crystal with a gap a charged one may cost less.", "An element's sites are numbered in the order in which the structure lists them.", "The remaining notes are on the crystal's structure and ground state.", "A measured crystal that otherwise matches it is reported with a distortion to a lower symmetry, which the calculated one lacks.", "The gap in r²SCAN is typically 20 to 30% too narrow, by our tests."], "structure": {"cell": {"a": 3.328, "c": 20.806}, "sites": [["Al", "2c", "1/3", "2/3", 0.25], ["Al", "4e", 0, 0, 0.1541], ["Al", "4f", "1/3", "2/3", 0.0479], ["C", "2a", 0, 0, 0], ["C", "4f", "1/3", "2/3", 0.14], ["N", "2b", 0, 0, 0.25]], "relaxed_in": "r²SCAN", "starting_structure": "a measured one from the Crystallography Open Database"}, "values": {"energy_to_exchange_two_nearby_atoms_eV": -0.05}, "ground_state": {"method": "r²SCAN", "program": "dft", "energy_above_hull_meV_per_atom": 47, "magnetic_order": "none"}, "notes_on_the_results": {"notes": ["The cheapest pair is C2–N (2.99 Å), whose exchange takes −0.05 eV. Since that is below zero, the crystal is lower with some atoms exchanged than in this order.", "The mean distance to the atoms that were nearest to each site goes from 1.94 to 1.91 Å with N on C2's site (4 Al) and from 1.95 to 1.95 Å with C on N's site (5 Al).", "The crystal's gap in r²SCAN is 1.84 eV, and the swap leaves no level deep in it, and no free electrons or holes.", "A learned potential (PET-OMat) gave DFT its first guess, and found no other low minimum by pushing the atoms around this pair, leaving aside any in which it goes back. A further pair was relaxed only with that potential, which puts C1–N (5.20 Å) higher, though it can misrank them. The relaxation kept any symmetry that the pair has, which may be all that stops its atoms from going back.", "The remaining notes are on the crystal's structure and ground state.", "The crystal's relaxation began in space group P6_3mc with 18 atoms in the primitive cell, and ended within 0.03 Å of the higher symmetry of space group P6_3/mmc."]}, "run_times": {"this_property": ["The learned potential PET-OMat, relaxations of a supercell with an antisite pair (126 atoms, 2 defect positions): 40 s on 16 vCPUs (Intel Xeon).", "r²SCAN relaxation in a fixed cell, 2 runs (126 atoms, 9 k-points, 5 steps): 42 to 53 s each on 16 vCPUs (AMD EPYC).", "r²SCAN single point, 3 runs (126 atoms): from 37 s (12 k-points) to 71 s (9 k-points, spin-polarised) on 16 vCPUs (AMD EPYC), summing to 2.6 min.", "r²SCAN single point, 2 runs (18 atoms): 16 s (63 k-points) and 21 s (84 k-points) on 4 vCPUs (AMD EPYC).", "Together these used 80 vCPU-minutes.", "Its runs, timed or not, include those on the perfect crystal."]}}